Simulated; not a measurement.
{"material": "amorphous In₄₀Sn₃₄Si₂₆ oxide", "nominal_atomic_percent": {"In": 14.29, "O": 64.29, "Si": 9.29, "Sn": 12.14}, "how_its_cells_were_made": "The learned potential PET-MAD-S 1.6 cooled 6 melts of about 98 atoms (starting temperature 3600 to 4200 K) at 79 to 93 K/ps, with its pressure corrected to DFT's, to 45% of their starting temperature, and then to 300 K in a few ps. VASP, in r²SCAN+rVV10 without spin, then relaxed each glass's atoms and volume at 0 K. Springs kept the hot anions from pairing. So fast a quench leaves more disorder than a real glass has, and the composition may really crystallise or unmix.", "cell": "Number 1 of 6. One cell's values scatter about the glass's.", "atoms_in_the_cell": {"In": 14, "O": 63, "Si": 9, "Sn": 12}, "structure": {"method": "A learned potential's quench, last relaxed in r²SCAN+rVV10 by our DFT code.", "cubic_cell_side_angstrom": 10.874, "positions_angstrom": {"In": [[1.87, 10.43, 1.66], [1.54, 1.1, 9.67], [1.0, 6.55, 5.19], [1.63, 6.64, 1.81], [2.5, 8.72, 9.22], [2.92, 10.87, 6.16], [1.63, 3.03, 1.53], [4.67, 2.18, 9.53], [7.29, 4.22, 8.42], [6.93, 7.21, 5.18], [10.01, 1.39, 6.53], [1.56, 2.66, 4.77], [7.91, 10.09, 8.01], [7.53, 0.62, 0.23]], "O": [[5.95, 10.08, 0.6], [0.34, 2.66, 10.78], [8.46, 8.19, 0.92], [4.36, 1.27, 6.92], [3.31, 6.52, 3.14], [3.2, 8.93, 4.77], [5.09, 1.7, 2.27], [0.44, 4.58, 9.0], [0.5, 2.05, 2.96], [9.21, 0.46, 4.61], [4.42, 8.57, 9.96], [8.52, 5.18, 4.94], [3.01, 6.57, 5.9], [5.75, 5.52, 4.36], [8.95, 3.71, 9.81], [6.1, 2.84, 5.35], [8.03, 2.48, 3.65], [2.39, 1.3, 0.79], [3.88, 0.21, 9.81], [8.92, 10.42, 9.98], [3.22, 1.24, 4.27], [1.39, 10.3, 8.09], [5.32, 7.85, 6.19], [10.61, 10.35, 1.83], [1.81, 4.93, 0.72], [8.81, 2.1, 1.14], [0.55, 7.99, 6.79], [3.32, 9.01, 7.27], [6.87, 5.91, 7.24], [10.49, 8.48, 9.0], [3.6, 3.74, 2.85], [10.4, 3.18, 5.34], [4.15, 3.4, 0.34], [8.76, 3.61, 7.14], [6.83, 7.79, 9.25], [8.92, 6.31, 8.72], [5.68, 0.23, 4.38], [2.7, 2.9, 9.03], [5.85, 8.63, 3.69], [7.8, 0.99, 6.87], [8.53, 4.99, 2.1], [10.76, 7.27, 0.73], [5.49, 3.29, 7.92], [7.99, 8.23, 6.95], [6.17, 3.99, 2.01], [4.18, 5.75, 9.52], [1.21, 9.87, 10.56], [1.18, 1.07, 5.99], [5.59, 7.46, 1.42], [10.56, 5.56, 6.5], [1.72, 4.7, 4.37], [8.15, 7.68, 3.5], [7.89, 10.73, 2.23], [10.68, 1.96, 8.48], [6.82, 5.17, 10.34], [1.77, 6.72, 9.12], [0.17, 6.84, 3.34], [6.63, 2.36, 10.41], [2.56, 8.44, 1.55], [9.83, 10.23, 7.11], [3.68, 3.66, 5.9], [6.23, 10.64, 9.02], [3.87, 10.34, 2.53]], "Si": [[4.48, 0.71, 3.4], [9.53, 4.38, 5.97], [4.73, 3.21, 1.81], [5.13, 10.05, 10.04], [10.45, 3.23, 9.48], [0.13, 9.34, 7.66], [4.89, 2.74, 6.49], [3.77, 8.04, 6.06], [7.63, 7.07, 8.05]], "Sn": [[3.73, 5.07, 4.47], [10.81, 6.49, 8.34], [7.16, 4.22, 3.81], [2.5, 4.79, 9.7], [4.08, 8.34, 2.89], [7.01, 8.92, 2.11], [5.57, 6.78, 10.42], [7.75, 3.77, 0.61], [10.15, 9.18, 0.1], [9.37, 6.81, 2.2], [7.29, 1.15, 4.97], [9.56, 1.07, 2.73]]}}, "density": {"method": "The volume that VASP's r²SCAN+rVV10 gave after the learned potential's quench.", "known_error": "It was 4% from the measured density (root mean square) in 45 oxide glasses and dense films.", "g_per_cm3": 5.54}, "thermal_conductivity": {"method": "Calculated by the harmonic theory of Allen and Feldman, in r²SCAN+rVV10 without spin, by our plane-wave PAW DFT code. That relaxed the cell's atoms again at its volume, to 0.003 eV/Å, and found its force constants by perturbation theory, at 500 eV and Γ. They were interpolated to 4×4×4 wavevectors, with the long-ranged forces of the Born charges. A mode's diffusivity sums its couplings to the others by the heat flux, and we gave that sum's delta function a Gaussian's standard deviation of 1.2 meV, which is four spacings of the lower half of the modes. The modes have Bose–Einstein statistics, and the structure is frozen at every temperature. Anharmonicity, the long free paths of sound waves, any electrons' heat and a film's interfaces are left out.", "known_error": "It usually reads low, and it failed its check on films. For about 55 bulk oxide glasses at room temperature, it gave a median 0.8 of the measured value, and 0.65 to 1.1 for eight in ten. About a quarter of those were measured as diffusivities, which we multiplied by our own heat capacities. For 19 oxide and nitride films the median was 0.8 too, but that range was 0.5 to 1.6, and it predicted the changes between one laboratory's films no better than assuming none. In–Zn and In–Ga–Zn oxides read 0.45 to 0.75, and no oxide of Hf or Zr could be checked. Other temperatures are nearly unchecked, and the cold values can be much lower still, as Si₃N₄'s was at 100 K.", "at_300_k_w_per_m_k": 0.639, "along_x_y_and_z_at_300_k_w_per_m_k": [0.68, 0.655, 0.582], "by_temperature_w_per_m_k": {"100 K": 0.377, "150 K": 0.486, "200 K": 0.556, "250 K": 0.605, "300 K": 0.639, "400 K": 0.682, "500 K": 0.706, "600 K": 0.721}}, "dielectric_response": {"method": "Perturbation theory in r²SCAN+rVV10 by our DFT code, on a shifted 2×2×2 mesh, with the ions' part from the harmonic modes at Γ. One soft mode can dominate that part in a cell.", "known_error": "These weren't themselves checked against measurements. In 356 oxide cells both constants were a median 2% above those of a method in VASP, whose static constant erred by about 25% against measured oxides. That one was 1.6 to 1.8 times too high for five of nine films with much La or Zr, and only 0.4 to 0.6 of the four highest measured constants, those of Nb₂O₅, SrTa₂O₆, LaLuO₃ and a bismuth borate.", "electronic_dielectric_constant": 3.69, "static_dielectric_constant": 11.2, "mean_born_charges_e": {"In": 3.33, "O": -1.96, "Si": 3.24, "Sn": 3.98}}, "run_times": ["r²SCAN+rVV10 relaxation, perturbation theory with a field and Allen–Feldman sums in our DFT code (98 atoms): 717 s on 16 vCPUs (AMD EPYC)."]}